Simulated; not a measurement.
{"formula": "In4Se3S", "space_group": "P6_3mc", "property": "effective masses", "method": {"name": "r²SCAN+rVV10 without spin–orbit coupling or phonons, as the bare bands' conductivity masses, averaged over each edge's carriers at 300 K", "program": "The DFT code and BoltzTraP2 26.3.1", "known_error": "In our tests against HSE06 with spin–orbit coupling, r²SCAN's mean masses were 8% off for the electrons of 12 semiconductors and 13% off for the holes of nine, which were mostly too light."}, "notes": ["A carrier's mass is the harmonic mean over directions.", "The distance to the next band is the least at one k-point, among the states within 0.1 eV of the edge.", "Spin–orbit coupling on its heavy atoms can change the masses markedly."], "caution": "The crystal's structure or ground state is in some doubt; see the notes after the results.", "structure": {"cell": {"a": 3.981, "c": 33.458}, "sites": [["In", "2a", 0, 0, 0], ["In", "2a", 0, 0, 0.0834], ["In", "2b", "1/3", "2/3", 0.2467], ["In", "2b", "1/3", "2/3", 0.3299], ["Se", "2a", 0, 0, 0.2083], ["Se", "2a", 0, 0, 0.3684], ["Se", "2b", "1/3", "2/3", 0.9615], ["S", "2b", "1/3", "2/3", 0.1164]], "relaxed_in": "r²SCAN+rVV10", "starting_structure": "a calculated one, made by putting other elements into a structure from the Materials Project or the Crystallography Open Database and relaxing it with the learned potential PET-OMat"}, "values": {"electron_mass_mₑ": 0.14, "electron_masses_by_direction_mₑ": {"in the ab plane": 0.17, "along c": 0.11}, "electron_density_of_states_mass_mₑ": 0.14, "effective_density_of_conduction_states_at_300_K_per_cm3": 1.3e+18, "conduction_bottom_at": "Γ", "distance_to_the_next_conduction_band_eV": 0.33, "hole_mass_mₑ": 0.35, "hole_masses_by_direction_mₑ": {"in the ab plane": 1.9, "along c": 0.13}, "hole_density_of_states_mass_mₑ": 0.8, "effective_density_of_valence_states_at_300_K_per_cm3": 1.8e+19, "valence_top_at": "Γ", "distance_to_the_next_valence_band_eV": 0.32}, "ground_state": {"method": "r²SCAN+rVV10", "program": "dft", "energy_above_hull_meV_per_atom": 8, "magnetic_order": "none"}, "notes_on_the_results": {"notes": ["The remaining notes are on the crystal's structure and ground state.", "At its size, the gap in r²SCAN+rVV10 is typically 20 to 40% too narrow, by our tests, and can be under half the real one."]}, "run_times": {"this_property": ["r²SCAN+rVV10 single point with band energies, 6 runs (16 atoms, 64 k-points): from 12 s (bands at 32 k-points) to 47 s (bands at 320 k-points) on 16 vCPUs (AMD EPYC), summing to 3.4 min.", "BoltzTraP2, band interpolation and Boltzmann transport (16 atoms, 4 bands, 299 irreducible k-points): 23 s on 4 vCPUs (Intel Xeon).", "Together these used 56 vCPU-minutes."]}}